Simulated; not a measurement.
{"formula": "Li2IrSi3", "space_group": "P6_3/mmc", "property": "surface energy and work function", "of": {"face": "(1 0 -1 1)", "terminations": ["2 Si, with Ir at 0.30 Å beneath it as cut", "Li, with LiSi at 0.66 Å beneath it as cut"]}, "method": {"name": "r²SCAN on a slab", "program": "dft", "known_error": "In our r²SCAN tests, work functions were 0.2 eV too low on average and up to 0.7 (37 faces of 16 crystals), and five elements' mean surface energies within 21% of measurement; compounds' are untested."}, "notes": ["The surface stress is rough: in our test on one face of a metal, it went from 0.8 to 1.9 N/m with the mesh and the thickness.", "The cut breaks 31.3 Li–Si (2.80 to 2.91 Å), 11.2 Li–Ir (2.91 Å), 8.9 Si–Si (2.43 to 2.56 Å), 6.7 Ir–Si (2.46 Å) and 6.7 Li–Li (3.02 Å) bonds per nm², for the two new faces together.", "The slab's two sides differ, so its energy and stress are their means, and any pair of numbers is in the order of the terminations.", "The slab is bare and stoichiometric. A learned potential (PET-OMat) chose its cut and starting positions, from which r²SCAN relaxed it, with its middle held. A reconstruction may have been missed, and no other thickness was tried.", "The values leave out spin–orbit coupling."], "values": {"mean_surface_energy_J_per_m2": 1.4, "work_function_eV": [4.85, 3.85], "mean_tensile_surface_stress_averaged_over_directions_N_per_m": 1.0, "outer_atoms_move_out_from_slab_middle_A": [{"Si": -0.06}, {"Li": -0.16}]}, "structure": {"cell": {"a": 4.983, "c": 7.87}, "sites": [["Li", "4f", "1/3", "2/3", 0.0582], ["Ir", "2a", 0, 0, 0], ["Si", "6h", 0.829, 0.658, 0.25]], "relaxed_in": "r²SCAN", "starting_structure": "a calculated one from the Open Quantum Materials Database", "slab": {"atoms": 36, "thickness_A": 11.4, "surface_cell": {"a": 4.98, "b": 9.31, "gamma": 74.5}}}, "ground_state": {"method": "r²SCAN", "program": "dft", "energy_above_hull_meV_per_atom": 0, "magnetic_order": "none"}, "notes_on_the_results": {"notes": ["Another cut of this face gives 1.35 J/m², as the mean of its two sides."]}, "run_times": {"this_property": ["The learned potential PET-OMat, first guess at the structure, which DFT may not use (12 atoms): 12 s on 4 vCPUs (AMD EPYC).", "The learned potential PET-OMat, screening and relaxations of candidate slabs, 3 runs (at most 112 atoms): from 72 s (1 face) to 2.6 min (12 faces) on 16 vCPUs, summing to 5.2 min.", "r²SCAN relaxation in a fixed cell (36 atoms, 40 k-points, cell with vacuum, 6 steps): 2.7 min on 4 vCPUs (Intel Xeon Platinum 8375C).", "r²SCAN single point, 2 runs: 57 s (12 atoms, 1,232 k-points) and 81 s (36 atoms, 77 k-points, cell with vacuum) on 4 vCPUs (Intel Xeon).", "r²SCAN relaxation in a fixed cell, 3 runs (cell with vacuum): from 45 s (36 atoms, 32 k-points, 5 steps) to 54 s (36 atoms, 32 k-points, 6 steps) on 16 vCPUs (AMD EPYC), summing to 2.5 min.", "r²SCAN single point, 4 runs: from 21 s (24 atoms, 693 k-points) to 52 s (36 atoms, 66 k-points, cell with vacuum) on 16 vCPUs (AMD EPYC), summing to 2.9 min.", "r²SCAN single point (12 atoms, 1,188 k-points): 83 s on 4 vCPUs (AMD EPYC).", "Together these used 3.2 vCPU-hours.", "These runs were for 4 cuts of its faces together."]}}